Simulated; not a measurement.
{"formula": "TeI4", "space_group": "I4_1/amd", "property": "the gap in a hybrid made for molecules, with unscreened exchange at long range", "method": {"name": "a long-range corrected hybrid, starting from the crystal as relaxed in r²SCAN+rVV10", "program": "dft", "settings": {"hybrid": "LC-wPBE"}, "run_in": "LC-ωPBE", "as_run": ["The DFT code calculated the crystal as relaxed in r²SCAN+rVV10, with no atom moved, in LC-ωPBE, which has no exact exchange at short range and 100% at long range, on PBE."], "in_general": "CAM-B3LYP (Yanai et al., 2004) and LC-ωPBE (Vydrov and Scuseria, 2006) lack a crystal's screening. Spin–orbit coupling and zero-point motion are left out. Allowing for those, in our tests CAM-B3LYP's gaps were 1 to 3 eV too wide in semiconductors and main-group oxides, and LC-ωPBE's 4 to 5, reaching 5 and 7 with partly filled d shells. CAM-B3LYP was within about 1 eV in alkali halides and alkaline-earth fluorides. The DFT code gives the levels and the moments. Our own scripts find the band edges, taking levels between the k-mesh's points from a like hybrid of shorter range.", "caveats": ["Spin–orbit coupling, which is left out, may narrow this gap. In our tests on 207 iodides, pooled over methods from PBE and r²SCAN to hybrids and G₀W₀, it took 0.2 eV off the gap in the median, and up to 0.5."]}, "notes": ["The DFT code calculated the crystal as relaxed in r²SCAN+rVV10, with no atom moved, in LC-ωPBE, which has no exact exchange at short range and 100% at long range, on PBE."], "structure": {"origin_choice": 2, "cell": {"a": 16.895, "c": 11.79}, "sites": [["Te", "16h", 0, 0.1106, 0.229], ["I", "16h", 0, 0.12, 0.5051], ["I", "16h", 0, 0.1261, -0.005], ["I", "32i", 0.1237, 0.0015, 0.2399]], "relaxed_in": "r²SCAN+rVV10", "starting_structure": "a calculated one from the Materials Project"}, "values": {"band_gap_by_LC-ωPBE_in_eV": 6.36}, "notes_on_the_results": {"notes": ["Band gap (LC-ωPBE): 6.36 eV, indirect, from Γ to a point near k = (0, 0, 0.53). At their nearest, the two edges' k-points lie 0.28 Å⁻¹ apart. The least direct gap is 6.39 eV, at a point near k = (0, 0, 0.53). Spin–orbit coupling, which is left out, may narrow this gap. In our tests on 207 iodides, pooled over methods from PBE and r²SCAN to hybrids and G₀W₀, it took 0.2 eV off the gap in the median, and up to 0.5. r²SCAN+rVV10's own gap is 1.75 eV, from the zone-boundary point k = (0.5, 0, 0.5) to a point near k = (0, 0, 0.53), and its least direct gap is 1.79 eV. Here k is in the reciprocal axes of the conventional cell."]}, "run_times": {"this_calculation": ["LC-ωPBE single point (40 atoms, 3 k-points): 12 min on 32 vCPUs (Intel Xeon).", "The DFT code, double-range-separated hybrid single point with band energies (40 atoms, 3 k-points, bands at 3 k-points): 9.8 min on 32 vCPUs (AMD EPYC).", "Together these used 12 vCPU-hours."]}}